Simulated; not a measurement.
{"material": "amorphous Si₃₅Sr₂₄Ti₂₂Al₁₉ oxide", "nominal_atomic_percent": {"Al": 7.13, "O": 62.48, "Si": 13.13, "Sr": 9.01, "Ti": 8.26}, "how_its_cells_were_made": "The learned potential PET-MAD-S 1.6 cooled 6 melts of about 99 atoms (starting temperature 3700 to 4400 K) at 80 to 97 K/ps, with its pressure corrected to DFT's, to 45% of their starting temperature, and then to 300 K in a few ps. VASP, in r²SCAN+rVV10 without spin, then relaxed each glass's atoms and volume at 0 K. Springs kept the hot anions from pairing. So fast a quench leaves more disorder than a real glass has, and the composition may really crystallise or unmix.", "cells": 6, "density": {"method": "The volume that VASP's r²SCAN+rVV10 gave after the learned potential's quench.", "known_error": "It was 4% from the measured density (root mean square) in 45 oxide glasses and dense films.", "g_per_cm3": 3.31}, "thermal_conductivity": {"method": "Calculated by the harmonic theory of Allen and Feldman, in r²SCAN+rVV10 without spin, by our plane-wave PAW DFT code. That relaxed each cell's atoms again at its volume, to 0.003 eV/Å, and found its force constants by perturbation theory, at 500 eV and Γ. They were interpolated to 4×4×4 wavevectors, with the long-ranged forces of the Born charges. A mode's diffusivity sums its couplings to the others by the heat flux, and we gave that sum's delta function a Gaussian's standard deviation of 1.2 to 1.3 meV, which is four spacings of the lower half of the modes. The modes have Bose–Einstein statistics, and the structure is frozen at every temperature. Anharmonicity, the long free paths of sound waves, any electrons' heat and a film's interfaces are left out.", "known_error": "It usually reads low, and it failed its check on films. For about 55 bulk oxide glasses at room temperature, it gave a median 0.8 of the measured value, and 0.65 to 1.1 for eight in ten. About a quarter of those were measured as diffusivities, which we multiplied by our own heat capacities. For 19 oxide and nitride films the median was 0.8 too, but that range was 0.5 to 1.6, and it predicted the changes between one laboratory's films no better than assuming none. In–Zn and In–Ga–Zn oxides read 0.45 to 0.75, and no oxide of Hf or Zr could be checked. Other temperatures are nearly unchecked, and the cold values can be much lower still, as Si₃N₄'s was at 100 K.", "numerical_tests": "In tests on three to fourteen oxide cells each, other k-points, a higher cutoff or HSE06 moved the value at 300 K by under 2%. Twice the atoms moved Al₂O₃'s by 2%, and SiO₂'s by −1 ± 8%. VASP's force constants, with our own sum, agreed within 3% in two cells.", "cautions": ["Some of these results are doubtful; see the notes after them."], "at_300_k_w_per_m_k": 0.763, "its_standard_error_over_the_cells": 0.01, "by_cell_at_300_k_w_per_m_k": {"1": 0.781, "2": 0.784, "3": 0.724, "4": 0.778, "5": 0.799, "6": 0.714}, "thermal_diffusivity_at_300_k_mm2_per_s": 0.376, "by_temperature_w_per_m_k": {"100 K": 0.406, "150 K": 0.546, "200 K": 0.643, "250 K": 0.712, "300 K": 0.763, "400 K": 0.831, "500 K": 0.872, "600 K": 0.897}, "notes_on_the_results": {"cautions": ["In cells 1, 4, 5 and 6, some interpolated modes away from Γ are imaginary, and are left out."]}}, "minimum_thermal_conductivity": {"method": "Cahill and Pohl's formula, for comparison, with the speeds of sound from Voigt's averages of VASP's r²SCAN+rVV10 elastic constants. For those a learned potential proposed how the ions follow a strain.", "known_error": "For about 75 oxides and nitrides, the value at 300 K was a median 1.0 times the measured one, and 0.7 to 1.6 for eight in ten. Such cells' Young's moduli average about a fifth under the measured ones, so the speeds are probably a tenth low.", "longitudinal_and_transverse_speeds_km_per_s": [5.34, 2.88], "at_300_k_w_per_m_k": 0.95, "at_high_temperature_w_per_m_k": 1.1}, "thermodynamics": {"method": "Our harmonic sums over the same r²SCAN+rVV10 modes of our DFT code, at constant volume.", "known_error": "They weren't checked against measurements. They leave out anharmonicity, expansion, the glass transition and the configurational entropy.", "heat_capacity_j_per_g_k": {"100 K": 0.25, "150 K": 0.373, "200 K": 0.472, "250 K": 0.551, "300 K": 0.614, "400 K": 0.704, "500 K": 0.761, "600 K": 0.798}, "vibrational_entropy_at_300_k_j_per_k_and_mole_of_atoms": 17.6, "zero_point_energy_mev_per_atom": 84.5}, "vibrations": {"method": "Our sums over the same harmonic r²SCAN+rVV10 modes and Allen–Feldman diffusivities of our DFT code, with the cells pooled. A participation ratio is 1 where all atoms share a mode's energy equally.", "known_error": "They weren't checked against measurements. In four cells of various glasses, VASP's wavenumbers agreed within about 5 cm⁻¹ (root mean square). So small a cell describes the lowest band poorly, and overstates a localised mode's participation ratio.", "columns": ["per cent of the modes", "their mean diffusivity in mm²/s", "per cent of the conductivity at 300 K", "their mean participation ratio at Γ", "per cent of the infrared intensity at Γ, by the Born charges of every cell"], "by_wavenumber_per_cm": {"0 to 100": [8.6, 0.649, 21.6, 0.21, 1.0], "100 to 200": [16.0, 0.476, 28.7, 0.38, 3.3], "200 to 300": [14.4, 0.38, 19.0, 0.45, 4.0], "300 to 400": [12.9, 0.327, 13.2, 0.41, 7.9], "400 to 500": [10.6, 0.253, 7.3, 0.37, 11.1], "500 to 600": [7.4, 0.226, 3.8, 0.3, 8.8], "600 to 700": [6.9, 0.198, 2.5, 0.26, 10.0], "700 to 800": [5.7, 0.172, 1.4, 0.2, 11.8], "800 to 900": [5.2, 0.127, 0.8, 0.12, 13.8], "900 to 1000": [6.3, 0.172, 0.9, 0.15, 16.0], "1000 to 1100": [4.9, 0.189, 0.6, 0.11, 9.3], "1100 to 1200": [1.1, 0.116, 0.1, 0.04, 2.9], "1200 to 1300": [0.1, 0.022, 0.0, 0.02, 0.2]}}, "dielectric_response": {"method": "Perturbation theory in r²SCAN+rVV10 by our DFT code, on a shifted 2×2×2 mesh, with the ions' part from the harmonic modes at Γ. One soft mode can dominate that part in a cell, so these are medians over every cell.", "known_error": "These weren't themselves checked against measurements. In 356 oxide cells both constants were a median 2% above those of a method in VASP, whose static constant erred by about 25% against measured oxides. That one was 1.6 to 1.8 times too high for five of nine films with much La or Zr, and only 0.4 to 0.6 of the four highest measured constants, those of Nb₂O₅, SrTa₂O₆, LaLuO₃ and a bismuth borate.", "electronic_dielectric_constant": 2.93, "static_dielectric_constant": 9.83, "mean_born_charges_e": {"Al": 2.79, "O": -1.87, "Si": 3.22, "Sr": 2.53, "Ti": 3.89}}, "run_times": ["r²SCAN+rVV10 relaxation, perturbation theory with a field and Allen–Feldman sums in our DFT code, 6 runs (96 to 101 atoms): 372 to 566 s each on 16 vCPUs (AMD EPYC)."]}